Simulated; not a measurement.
{"material": "amorphous Ti₇₂Ta₂₈ oxide", "nominal_atomic_percent": {"O": 68.15, "Ta": 8.92, "Ti": 22.93}, "how_its_cells_were_made": "The learned potential PET-MAD-S 1.6 cooled 6 melts of about 100 atoms (starting temperature 3500 to 4200 K) at 78 to 92 K/ps, with its pressure corrected to DFT's, to 45% of their starting temperature, and then to 300 K in a few ps. VASP, in r²SCAN+rVV10 without spin, then relaxed each glass's atoms and volume at 0 K. Springs kept the hot anions from pairing. So fast a quench leaves more disorder than a real glass has, and the composition may really crystallise or unmix.", "cell": "Number 2 of 6. One cell's values scatter about the glass's.", "atoms_in_the_cell": {"O": 71, "Ta": 10, "Ti": 23}, "structure": {"method": "A learned potential's quench, last relaxed in r²SCAN+rVV10 by our DFT code.", "cubic_cell_side_angstrom": 10.709, "positions_angstrom": {"O": [[0.48, 2.28, 3.31], [4.08, 0.12, 0.42], [8.6, 5.61, 9.26], [7.48, 5.32, 1.99], [9.19, 0.4, 10.02], [6.7, 0.7, 2.98], [10.12, 5.18, 5.7], [0.67, 7.7, 5.56], [4.51, 9.59, 8.33], [0.64, 10.03, 7.55], [5.02, 8.27, 10.64], [2.05, 10.51, 9.78], [5.26, 0.24, 5.93], [9.88, 8.68, 8.99], [5.21, 6.51, 1.93], [3.77, 2.42, 9.62], [3.7, 6.03, 9.67], [7.82, 0.57, 7.54], [10.42, 1.0, 5.77], [2.72, 8.61, 1.29], [9.01, 6.94, 4.21], [2.89, 2.85, 4.27], [7.01, 2.66, 5.68], [9.95, 10.41, 3.15], [0.13, 4.3, 8.78], [5.63, 9.5, 2.0], [0.83, 6.51, 0.0], [7.08, 9.29, 9.07], [10.0, 5.16, 2.93], [9.69, 3.58, 0.36], [4.17, 7.34, 7.04], [8.19, 9.76, 1.59], [7.8, 7.75, 0.18], [6.6, 0.52, 0.28], [4.49, 5.36, 5.45], [0.3, 9.58, 0.62], [3.01, 0.99, 7.51], [1.88, 5.24, 4.52], [2.33, 7.83, 8.92], [8.81, 1.85, 1.91], [2.8, 4.83, 7.63], [6.29, 4.14, 3.87], [6.36, 6.66, 8.85], [7.57, 4.72, 7.17], [7.47, 2.95, 9.45], [9.21, 9.14, 6.0], [3.82, 4.44, 2.18], [6.81, 6.18, 5.2], [5.9, 2.67, 1.88], [7.18, 8.8, 4.15], [0.6, 1.35, 0.67], [0.73, 7.39, 2.77], [0.51, 1.65, 8.82], [9.38, 3.07, 7.13], [8.68, 3.47, 3.76], [1.76, 10.51, 2.8], [5.59, 4.52, 10.54], [2.99, 1.89, 1.55], [5.35, 4.29, 7.92], [5.67, 0.99, 8.61], [4.24, 7.97, 4.02], [0.34, 6.5, 7.84], [2.11, 0.53, 5.28], [6.39, 8.44, 6.49], [4.32, 0.81, 3.46], [1.06, 3.85, 1.49], [4.44, 2.94, 6.01], [8.79, 7.05, 7.19], [1.47, 3.04, 6.45], [2.17, 4.25, 10.05], [8.25, 0.96, 4.62]], "Ta": [[1.19, 1.3, 7.03], [2.91, 4.2, 5.8], [9.57, 5.04, 7.49], [5.66, 4.61, 1.72], [9.56, 0.31, 1.23], [6.07, 10.13, 7.38], [4.41, 8.13, 2.12], [0.29, 6.33, 4.35], [0.59, 3.17, 10.24], [2.21, 0.15, 1.02]], "Ti": [[6.88, 4.82, 9.0], [8.01, 7.82, 5.55], [1.68, 6.04, 9.11], [3.92, 4.22, 9.17], [8.0, 7.48, 9.13], [5.25, 0.93, 1.78], [7.37, 1.24, 9.45], [0.14, 10.23, 9.32], [4.13, 7.69, 8.92], [6.64, 9.17, 0.23], [6.06, 4.26, 6.05], [2.47, 3.3, 2.54], [1.0, 7.87, 1.11], [8.64, 1.69, 6.31], [0.63, 0.66, 4.03], [5.05, 7.18, 5.54], [7.18, 2.39, 3.74], [10.02, 3.45, 2.24], [10.45, 8.31, 7.11], [8.06, 5.3, 3.66], [7.99, 10.18, 3.49], [3.86, 1.25, 5.11], [3.84, 0.68, 9.12]]}}, "density": {"method": "The volume that VASP's r²SCAN+rVV10 gave after the learned potential's quench.", "known_error": "It was 4% from the measured density (root mean square) in 45 oxide glasses and dense films.", "g_per_cm3": 5.47}, "thermal_conductivity": {"method": "Calculated by the harmonic theory of Allen and Feldman, in r²SCAN+rVV10 without spin, by our plane-wave PAW DFT code. That relaxed the cell's atoms again at its volume, to 0.003 eV/Å, and found its force constants by perturbation theory, at 500 eV and Γ. They were interpolated to 4×4×4 wavevectors, with the long-ranged forces of the Born charges. A mode's diffusivity sums its couplings to the others by the heat flux, and we gave that sum's delta function a Gaussian's standard deviation of 1.2 meV, which is four spacings of the lower half of the modes. The modes have Bose–Einstein statistics, and the structure is frozen at every temperature. Anharmonicity, the long free paths of sound waves, any electrons' heat and a film's interfaces are left out.", "known_error": "It usually reads low, and it failed its check on films. For about 55 bulk oxide glasses at room temperature, it gave a median 0.8 of the measured value, and 0.65 to 1.1 for eight in ten. About a quarter of those were measured as diffusivities, which we multiplied by our own heat capacities. For 19 oxide and nitride films the median was 0.8 too, but that range was 0.5 to 1.6, and it predicted the changes between one laboratory's films no better than assuming none. In–Zn and In–Ga–Zn oxides read 0.45 to 0.75, and no oxide of Hf or Zr could be checked. Other temperatures are nearly unchecked, and the cold values can be much lower still, as Si₃N₄'s was at 100 K.", "at_300_k_w_per_m_k": 0.941, "along_x_y_and_z_at_300_k_w_per_m_k": [0.937, 0.928, 0.958], "by_temperature_w_per_m_k": {"100 K": 0.409, "150 K": 0.605, "200 K": 0.754, "250 K": 0.862, "300 K": 0.941, "400 K": 1.04, "500 K": 1.1, "600 K": 1.14}}, "dielectric_response": {"method": "Perturbation theory in r²SCAN+rVV10 by our DFT code, on a shifted 2×2×2 mesh, with the ions' part from the harmonic modes at Γ. One soft mode can dominate that part in a cell.", "known_error": "These weren't themselves checked against measurements. In 356 oxide cells both constants were a median 2% above those of a method in VASP, whose static constant erred by about 25% against measured oxides. That one was 1.6 to 1.8 times too high for five of nine films with much La or Zr, and only 0.4 to 0.6 of the four highest measured constants, those of Nb₂O₅, SrTa₂O₆, LaLuO₃ and a bismuth borate.", "electronic_dielectric_constant": 5.32, "static_dielectric_constant": 28.9, "mean_born_charges_e": {"O": -2.61, "Ta": 6.61, "Ti": 5.2}}, "run_times": ["r²SCAN+rVV10 relaxation, perturbation theory with a field and Allen–Feldman sums in our DFT code (104 atoms): 542 s on 16 vCPUs (AMD EPYC)."]}